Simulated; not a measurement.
{"formula": "Mg4Pt5Sb4", "space_group": "R3m", "property": "orbital make-up of the electronic states", "method": {"name": "r²SCAN, with Löwdin's projections of the states", "program": "our DFT code", "known_error": "In our tests on 61 crystals, our DFT code and VASP agreed within 0.05 eV on a centre and 1 point on a share nine times in ten, but another choice of orbitals often changes a share by 10 to 60% of itself, and typically moves a centre by 0.1 eV, or by 0.3 for an early metal's d and 0.7 for a metal's p."}, "notes": ["Our DFT code projects the states on free atoms' orbitals, made orthogonal by Löwdin's method, and our own script averages over energy, so counts and shares are approximate.", "A shell's centre is the mean energy of the middle 80% of its filled states, over all its element's atoms, and its marks are the means around their 10% and 90% points. Its count includes its share of the bonds, so a formally empty shell has one too.", "Energies are from the Fermi level, and states are counted down to −12 eV, or −17 for Sb 5s and Sb 5p. A shell may have gaps between its marks, so its centre is a mean and needn't be a level. Weight in a distant band can pull a mark far out, and the centre too.", "Densities of states are of both spins, and are converged to about 5%, except beside narrow peaks and in dips. Those at the Fermi level are averaged over about 0.1 eV, so beside a steep edge they take in its tail.", "The rest of the states lies in shells that aren't named, such as most elements' outer s, or in no orbital, as between the atoms. Most metals' empty p shells aren't projected on, so their neighbours' counts and shares take in part of that weight.", "These states are calculated without spin–orbit coupling, which would split Pt 5d and Sb 5p."], "values": {"filled_shells": {"Pt 5d": {"electrons_per_atom": 9.3, "centre_eV": -3.63, "lower_mark_eV": -5.3, "upper_mark_eV": -1.8}, "Sb 5s": {"electrons_per_atom": 1.7, "centre_eV": -9.96, "lower_mark_eV": -11.4, "upper_mark_eV": -3.0}, "Sb 5p": {"electrons_per_atom": 3.8, "centre_eV": -4.0, "lower_mark_eV": -6.6, "upper_mark_eV": -0.7}}, "states_at_the_fermi_level_per_eV_per_atom": 0.37, "mean_states_per_eV_per_atom_in_ranges_from_the_fermi_level": {"−1.5 to 0 eV": 0.42, "−0.3 to 0 eV": 0.38, "0 to 0.3 eV": 0.33, "0 to 1.5 eV": 0.22}, "shares_at_the_fermi_level_percent": {"Sb 5p": 45, "Pt 5d": 32, "Sb 5s": 4, "the rest": 19}, "states_at_the_fermi_level_per_eV_per_atom_of_its_element": {"Pt 5d": 0.31, "Sb 5s": 0.05, "Sb 5p": 0.54}}, "structure": {"cell": {"a": 4.497, "c": 44.091}, "sites": [["Mg", "3a", 0, 0, 0], ["Mg", "3a", 0, 0, 0.2449], ["Mg", "3a", 0, 0, 0.4954], ["Mg", "3a", 0, 0, 0.747], ["Pt", "3a", 0, 0, 0.0604], ["Pt", "3a", 0, 0, 0.3133], ["Pt", "3a", 0, 0, 0.5588], ["Pt", "3a", 0, 0, 0.8083], ["Pt", "3a", 0, 0, 0.9327], ["Sb", "3a", 0, 0, 0.1222], ["Sb", "3a", 0, 0, 0.374], ["Sb", "3a", 0, 0, 0.6236], ["Sb", "3a", 0, 0, 0.8694]], "relaxed_in": "r²SCAN", "starting_structure": "a calculated one from the Open Quantum Materials Database"}, "ground_state": {"method": "r²SCAN", "program": "our DFT code", "energy_above_hull_meV_per_atom": 73, "magnetic_order": "none"}, "notes_on_the_results": {"notes": ["Within 1.5 eV of the Fermi level the density of states, per eV and atom and averaged over about 0.1 eV, is highest (0.57) at −0.95 eV. Within 1.5 eV of the Fermi level it is lowest (0.12) at +1.00 eV."]}, "run_times": {"this_property": ["Our DFT code, r²SCAN single point with density of states (13 atoms, 9×9×9 k-mesh, 17×17×17 k-mesh for the density of states): 3.9 min on 16 vCPUs (Intel Xeon)."]}}